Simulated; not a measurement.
{"formula": "Li4Ca2MgSi2N6", "space_group": "C2/m", "property": "point defect", "of": {"defect": "C on N's site", "site": ["N", "4i", 0.378, 0, 0.6873]}, "method": {"name": "HSE06 supercell at one k-point, with the atoms held where r²SCAN left them after a search in PBEsol, and corrected for its size", "program": "VASP 6.6.1, with our DFT code for the band gap and the permittivities, and pydefect 0.10.1 for the correction"}, "notes": ["Charges from +1 to −1 were calculated, in a supercell of 90 atoms whose images lie 9.8 Å apart. There, at one mean-value k-point, away from Γ, VASP relaxed eleven defect structures with PBEsol, and then, with r²SCAN, the best at each charge that the defect held. A relaxation stops, often at its first step in the second functional, once it is predicted to gain under 4 meV more in the first or 8 meV in the second, and that gain is counted. One that runs out of steps may have up to 50 meV left. The size correction (after Kumagai and Oba) uses a static permittivity of 10 to 31 by axis. Of two sites it is on the one that is lowest at a charge of −1, by 0.66 eV in PBEsol. Its other charges were started only there, and on another site its levels may differ.", "Each charge's spin was chosen at a k-point that splits degenerate levels, and in PBEsol unless another came close there, so a higher one may be the true one. Only the nearest neighbours are listed, so longer bonds may be left out.", "The remaining notes are on the crystal's structure and ground state.", "The gap in r²SCAN is typically 20 to 30% too narrow, by our tests."], "caution": "Some of these results are doubtful; see the notes after them.", "values": {"host_band_gap_eV": 4.59, "stable_charges": [1, 0, -1], "transition_levels": [{"charges": "+1/0", "above_valence_band_eV": 0.32, "below_conduction_band_eV": 4.27}, {"charges": "0/-1", "above_valence_band_eV": 1.47, "below_conduction_band_eV": 3.12}]}, "structure": {"cell": {"a": 5.876, "b": 9.774, "c": 5.597, "beta": 94.88}, "sites": [["Li", "8j", 0.1611, 0.1711, 0.6244], ["Ca", "4g", 0, 0.3221, 0], ["Mg", "2a", 0, 0, 0], ["Si", "4i", 0.3213, 0, 0.3674], ["N", "4i", 0.378, 0, 0.6873], ["N", "8j", 0.1776, 0.1442, 0.2521]], "relaxed_in": "r²SCAN", "starting_structure": "a calculated one from the Materials Project"}, "ground_state": {"method": "r²SCAN", "program": "our DFT code", "energy_above_hull_meV_per_atom": 0, "magnetic_order": "none"}, "notes_on_the_results": {"notes": ["VASP then ran HSE06 on three of the defect's structures and on the perfect cell, with the atoms held. Those are the states that were stable in r²SCAN or might become so, and the hybrid hasn't tested any other charge. The valence-band top is the perfect cell's highest level, moved by r²SCAN's step from its k-point to the true top, and the gap of 4.6 eV is HSE06's by our DFT code.", "As the Fermi level rises through the gap, the defect's charge goes from +1 to 0, then −1. (+1/0) lies 0.32 eV above the valence-band top and 4.27 eV below the conduction-band bottom. (0/−1) lies 1.47 eV above the valence-band top and 3.12 eV below the conduction-band bottom.", "Counting from the valence-band top, the study from r²SCAN's energies, in the same gap, has (+1/0) at 0.48 eV; (0/−1) at 1.62 eV.", "At a charge of −1, it has 2 Si at 1.85 to 1.88 Å, 2 Li at 2.14 Å, 1 Mg at 2.40 Å and 2 Ca at 2.50 Å, where N had 2 Si at 1.79 to 1.82 Å, 2 Li at 2.11 Å and 2 Ca at 2.53 Å. At a charge of 0, with one unpaired electron and 59% of the atoms' spin on one C, it has 2 Si at 1.89 to 1.94 Å, 2 Li at 2.21 Å, 1 Mg at 2.52 Å and 2 Ca at 2.56 Å, where N had 2 Si at 1.79 to 1.82 Å, 2 Li at 2.11 Å and 2 Ca at 2.53 Å. At a charge of +1, with two unpaired electrons and 55% of the atoms' spin on one C, it has 2 Si at 1.89 to 1.96 Å, 2 Li at 2.25 Å and 2 Ca at 2.61 Å, where N had 2 Si at 1.79 to 1.82 Å, 2 Li at 2.11 Å and 2 Ca at 2.53 Å.", "In the study in r²SCAN, the last hole at a charge of +1 is bound hardly more deeply, if at all, than one that traps itself in the perfect crystal, which gains 0.39 eV with its self-interaction avoided. So it may belong or pass to the host, and that charge may not be stable. HSE06 often makes so wide a gap too narrow, by a few tenths of an eV or, in the widest, by over 2 eV, so levels may lie further from one edge or both than is given, and one just inside the true gap may be missed."], "on_the_method": {"known_error": "Only two deep acceptors' levels were checked, which were 0.06 and 0.13 eV deeper than measured."}}, "run_times": {"this_property": ["Our DFT code, r²SCAN single point (15 atoms, 60 k-points): 8 s on 4 vCPUs (AMD EPYC).", "Our DFT code, HSE06 single point with band energies (15 atoms, 36 k-points, bands at 5 k-points): 34 s on 16 vCPUs (AMD EPYC).", "Our DFT code, r²SCAN single point with band energies (15 atoms, 126 k-points, bands at 4 k-points): 12 s on 4 vCPUs (AMD EPYC).", "Our DFT code, r²SCAN DFPT Γ-point phonons, permittivity and Born charges with their ground state (15 atoms, 60 k-points, further k-points of its own for the field's response): 26 s on 16 vCPUs (AMD EPYC).", "Our DFT code, r²SCAN DFPT Γ-point phonons with their ground state (15 atoms, 240 k-points): 39 s on 16 vCPUs (AMD EPYC).", "pydefect, finite-size charge corrections, 14 runs: 2 to 3 s each on 4 vCPUs, summing to 29 s.", "Its runs, timed or not, include those on the perfect crystal, and the semilocal search for the defect's structures."]}}